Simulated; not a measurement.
{"formula": "In2TiO5", "space_group": "Cmcm", "property": "phonon spectrum", "method": {"name": "harmonic phonons by finite displacements in r²SCAN", "program": "The DFT code for the forces and phonopy 4.13 for the interpolation, with our own scripts for the force constants and sums", "known_error": "In our tests of r²SCAN on insulators without moments, the highest optical frequency at Γ, without any longitudinal shift, was typically 1.3% from the measured one (91 crystals) and the entropy at 298 K 1.2% (62), with nine in ten within about 6 and 4%, but one soft polar mode was 30% too low."}, "notes": ["The force constants are from frozen waves at 6 distinct wavevectors, on a superlattice that is at least 7 Å across.", "The LO–TO splitting is from Born charges and ε∞ found by perturbation theory with r²SCAN.", "The optical frequencies at Γ are without the shift of the longitudinal modes.", "The sums over the modes are given whether or not the crystal survives to each temperature, and leave out anharmonicity and thermal expansion.", "An instability between the calculated wavevectors could be missed, as could a weak one to a uniform strain.", "The Debye temperature is that of a Debye spectrum with the same mean frequency, and can lie far from the usual one, which rests on the sound waves.", "The dispersion's lines are in the reciprocal axes of the conventional cell, and run from Γ up to the wave that doubles the primitive cell. A point with * is interpolated, which is least sure for the lowest branches, and can make a real mode imaginary. At ζ = 0 the longitudinal modes have their shift for that direction. On a superlattice under 10 Å across, a low mode with * can be off by half or more, as one was in our test of HfVGe. Here the interpolation may well make the lowest modes too soft.", "Wavevectors q are in the reciprocal axes of the conventional cell. After ≡ comes the shortest equivalent one.", "The remaining notes are on the crystal's structure and ground state.", "In a wide-gap oxide of Ti, V, Nb, Ta, Mo or W, the gap in r²SCAN is typically 0 to 15% below the measured edge of absorption, by our tests."], "caution": "Some of these results are doubtful; see the notes after them.", "structure": {"cell": {"a": 3.903, "b": 10.607, "c": 10.314}, "sites": [["In", "8f", 0, 0.1411, 0.0684], ["Ti", "4c", 0, 0.829, 0.25], ["O", "4c", 0, 0.2719, 0.25], ["O", "8f", 0, 0.05, 0.6221], ["O", "8f", 0, 0.2974, 0.5892]], "relaxed_in": "r²SCAN", "starting_structure": "a calculated one from the Open Quantum Materials Database"}, "values": {"has_imaginary_modes": false, "highest_frequency_cm-1": 823, "optical_frequencies_at_gamma_cm-1": [90, 93, 100, 115, 123, 126, 133, 139, 151, 151, 166, 178, 201, 205, 210, 236, 243, 255, 267, 277, 277, 300, 313, 336, 378, 383, 388, 389, 394, 399, 410, 413, 414, 470, 487, 501, 535, 619, 639, 656, 679, 691, 733, 780, 790], "highest_longitudinal_frequency_at_gamma_cm-1": 823, "frequencies_at_zone_boundary_cm-1": {"q = (1, 0, 0) ≡ (0, 1, 0)": [45, 80, 93, 102, 107, 109, 113, 118, 129, 134, 135, 146, 155, 184, 185, 188, 203, 209, 231, 237, 241, 259, 264, 304, 314, 323, 345, 355, 387, 388, 393, 395, 397, 419, 443, 489, 492, 494, 520, 557, 606, 638, 656, 679, 691, 731, 798, 823], "q = (0, 0, 1/2)": [52, 52, 56, 56, 102, 102, 118, 118, 134, 134, 137, 137, 167, 167, 178, 178, 228, 228, 242, 242, 268, 268, 281, 281, 309, 309, 384, 384, 385, 385, 391, 391, 414, 414, 431, 431, 486, 486, 529, 529, 646, 646, 686, 686, 743, 743, 786, 786], "q = (1, 0, 1/2) ≡ (0, 1, 1/2)": [70, 70, 88, 88, 109, 109, 119, 119, 132, 132, 138, 138, 176, 176, 178, 178, 228, 228, 233, 233, 233, 233, 293, 293, 315, 315, 354, 354, 380, 380, 390, 390, 413, 413, 461, 461, 496, 496, 531, 531, 646, 646, 667, 667, 686, 686, 816, 816], "q = (1/2, 1/2, 0)": [83, 88, 106, 114, 117, 124, 135, 149, 160, 164, 169, 179, 208, 228, 237, 238, 246, 250, 255, 263, 286, 292, 292, 324, 326, 326, 328, 336, 364, 374, 376, 384, 387, 409, 436, 449, 476, 494, 519, 555, 595, 645, 673, 677, 688, 742, 745, 786], "q = (1/2, 1/2, 1/2)": [88, 88, 106, 106, 123, 123, 147, 147, 160, 160, 175, 175, 213, 213, 237, 237, 248, 248, 266, 266, 284, 284, 318, 318, 323, 323, 331, 331, 368, 368, 379, 379, 400, 400, 440, 440, 489, 489, 528, 528, 628, 628, 676, 676, 702, 702, 775, 775]}, "dispersion_cm-1": {"(ζ, 0, 0)": {"ζ = 0": [0, 0, 0, 90, 93, 100, 115, 123, 133, 139, 151, 151, 151, 166, 178, 201, 205, 210, 243, 255, 267, 277, 277, 283, 300, 313, 336, 378, 383, 388, 394, 399, 410, 413, 414, 470, 487, 501, 535, 562, 619, 639, 679, 691, 728, 733, 780, 790], "ζ = 1/2*": [83, 94, 106, 115, 117, 123, 139, 151, 153, 158, 159, 178, 212, 231, 233, 240, 244, 252, 263, 263, 289, 291, 292, 320, 323, 331, 332, 338, 358, 375, 377, 379, 384, 415, 434, 451, 476, 494, 522, 551, 594, 644, 673, 677, 690, 742, 744, 786], "ζ = 1": [45, 80, 93, 102, 107, 109, 113, 118, 129, 134, 135, 146, 155, 184, 185, 188, 203, 209, 231, 237, 241, 259, 264, 304, 314, 323, 345, 355, 387, 388, 393, 395, 397, 419, 443, 489, 492, 494, 520, 557, 606, 638, 656, 679, 691, 731, 798, 823]}, "(0, ζ, 0)": {"ζ = 0": [0, 0, 0, 90, 93, 100, 115, 123, 126, 133, 139, 151, 152, 166, 178, 201, 205, 210, 236, 243, 255, 267, 277, 289, 300, 313, 336, 378, 383, 388, 389, 394, 403, 413, 414, 470, 487, 501, 534, 557, 619, 639, 656, 679, 691, 780, 790, 823], "ζ = 1/2*": [28, 49, 96, 97, 98, 110, 115, 120, 122, 132, 137, 137, 160, 176, 176, 189, 202, 209, 237, 246, 253, 257, 272, 290, 304, 322, 338, 371, 383, 386, 396, 396, 400, 415, 426, 475, 494, 498, 528, 555, 612, 638, 656, 679, 691, 761, 789, 823], "ζ = 1": [45, 80, 93, 102, 107, 109, 113, 118, 129, 134, 135, 146, 155, 184, 185, 188, 203, 209, 231, 237, 241, 259, 264, 304, 314, 323, 345, 355, 387, 388, 393, 395, 397, 419, 443, 489, 492, 494, 520, 557, 606, 638, 656, 679, 691, 731, 798, 823]}, "(0, 0, ζ)": {"ζ = 0": [0, 0, 0, 90, 93, 100, 115, 123, 126, 133, 139, 151, 151, 166, 201, 205, 210, 232, 236, 243, 255, 277, 277, 290, 300, 313, 378, 383, 387, 389, 394, 399, 410, 413, 414, 441, 487, 501, 512, 535, 639, 656, 679, 691, 733, 756, 780, 790], "ζ = 1/4*": [26, 29, 53, 77, 78, 110, 121, 124, 135, 137, 139, 139, 147, 169, 190, 193, 219, 234, 235, 243, 264, 274, 274, 288, 303, 312, 379, 383, 386, 390, 393, 394, 410, 414, 421, 438, 486, 493, 520, 534, 641, 653, 682, 690, 736, 752, 782, 789], "ζ = 1/2": [52, 52, 56, 56, 102, 102, 118, 118, 134, 134, 137, 137, 167, 167, 178, 178, 228, 228, 242, 242, 268, 268, 281, 281, 309, 309, 384, 384, 385, 385, 391, 391, 414, 414, 431, 431, 486, 486, 529, 529, 646, 646, 686, 686, 743, 743, 786, 786]}}, "density_of_states": {"bin_width_cm-1": 50, "percent_of_modes": [1, 6, 12, 11, 9, 10, 9, 9, 7, 5, 4, 1, 4, 6, 2, 3, 1]}, "mean_frequency_cm-1": 345, "mean_frequency_by_element_cm-1": {"In": 175, "Ti": 305, "O": 422}, "debye_temperature_of_the_mean_frequency_K": 662, "widest_gap_cm-1": 30, "branch_groups": [{"branches": 40, "range_cm-1": [0, 562], "kinetic_energy_percent": {"O": 56, "In": 30, "Ti": 14}}, {"branches": 8, "range_cm-1": [592, 823], "kinetic_energy_percent": {"O": 93}}], "zero_point_energy_meV_per_atom": 64.2, "vibrational_free_energy_meV_per_atom": {"50 K": 64, "100 K": 62, "200 K": 53, "298 K": 36, "600 K": -53, "1000 K": -227}, "vibrational_entropy_J_per_K_mol_atoms": {"50 K": 1.3, "100 K": 5.0, "200 K": 13.3, "298 K": 20.3, "600 K": 35.4, "1000 K": 47.5}, "isochoric_heat_capacity_J_per_K_mol_atoms": {"50 K": 3.0, "100 K": 8.3, "200 K": 15.6, "298 K": 19.4, "600 K": 23.2, "1000 K": 24.3}, "isochoric_specific_heat_at_298_K_J_per_g_K": 0.434, "mean_on_site_force_constant_N_per_m": {"In": 283, "Ti": 330, "O": 203}, "rms_displacement_along_one_axis_at_298_K_Å": null, "rms_displacement_along_one_axis_at_0_K_Å": null, "rms_displacement_by_axis_at_298_K_Å": null}, "ground_state": {"method": "r²SCAN", "program": "dft", "energy_above_hull_meV_per_atom": 66, "magnetic_order": "none"}, "notes_on_the_results": {"notes": ["No mode is imaginary at the wavevectors that were calculated. Between them the interpolation dips to 18i cm⁻¹ in a few modes, which is probably its own error.", "The zone's boundary is listed only where a wave doubles the cell. The softest mode there has 68% of its kinetic energy on In, 17% on O and 15% on Ti, and moves the atoms mostly along a.", "The displacements are unsettled and may be far off, and the sums at 50 to 200 K are less sure than the rest, since they rest on the longest waves, which the interpolation makes too soft.", "The remaining notes are on the crystal's structure and ground state.", "Another structure of this formula, one from the Materials Project in space group Pnma, lies 65 meV per atom below the crystal."]}, "run_times": {"this_property": ["r²SCAN single point (16 atoms, 96 k-points): 19 s on 4 vCPUs (AMD EPYC).", "r²SCAN single point, 65 runs: from 9 s (16 atoms, 96 k-points) to 30 s (32 atoms, 48 k-points) on 16 vCPUs, summing to 20 min.", "r²SCAN DFPT permittivity and Born charges with their ground state (16 atoms, 48 k-points, further k-points of its own for the field's response): 13 s on 16 vCPUs (AMD EPYC).", "phonopy, phonon spectrum and thermal properties from given force constants (16 atoms): 5 s on 4 vCPUs (AMD EPYC).", "phonopy, phonon density of states from given force constants (16 atoms): 2 s on 4 vCPUs (AMD EPYC).", "phonopy, phonon dispersion from given force constants (16 atoms): 2 s on 4 vCPUs (AMD EPYC).", "Together these used 5.3 vCPU-hours."]}}